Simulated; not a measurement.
{"material": "β-Al₀.₅In₀.₂₅Ga₁.₂₅O₃/β-In₀.₂₅Ga₁.₇₅O₃ on β-Ga₂O₃(−201)", "family": "junctions of β-Ga₂O₃'s alloys", "design": {"substrate": "beta-Ga2O3", "face": "-201", "first": "beta-Al0.5In0.25Ga1.25O3", "second": "beta-In0.25Ga1.75O3"}, "junction": "β-Al₀.₅In₀.₂₅Ga₁.₂₅O₃/β-In₀.₂₅Ga₁.₇₅O₃ on β-Ga₂O₃(−201)", "structure": "β-gallia", "substrate": "β-Ga₂O₃", "face": "(−201)", "method": {"program": "dft", "version": "0.2.0 for most permittivities and relaxations of superlattices", "settings": "PAW at 520 eV. Each layer is relaxed in r²SCAN as a strained bulk crystal. Its band edges are those of a dielectric-dependent hybrid, which is PBE0 with its share of exact exchange set once to the inverse of the layer's electronic permittivity in r²SCAN. r²SCAN adds the shifts from a finer k-mesh and from spin–orbit coupling. The potentials at the atoms of an r²SCAN superlattice line up the two layers, whose middles are held while the interfaces relax, and the barriers are the mean of its two interfaces'."}, "check_against_measurements": {"summary": "The barrier for electrons was compared with 10 measured junctions of β-(Al,Ga)₂O₃ on β-Ga₂O₃ (Bhuiyan et al., 2020, 2021 and 2023; Wakabayashi et al., 2018), each a valence offset from photoemission plus measured gaps, with up to 52% Al, which was rounded to eighths. Its mean error was 0.07 eV in a value and 0.12 eV in a change between two junctions, but nine of the ten come from one laboratory and are uncertain by 0.15 to 0.2 eV, and four are on (100), which isn't offered here since its calculated value depends by up to 0.2 eV on where the alloy's cell is cut. The barrier for holes, on which the type of alignment rests, failed its check, and the face's effect, alloys with In or more Al, other substrates and the gaps are unchecked.", "properties": {"barrier for electrons": {"bar": "met", "least_change_taken_as_resolved": "0.2 eV"}}, "failed": {"barrier for holes": "an error in a change of 0.133 eV, against a bar of 0.06 and 0.125 for predicting no change"}}, "warnings": "An alloy is one small ordered cell, the interfaces are undoped, and the atoms don't vibrate. Whether a layer could be grown, or would relax its strain, separate or take another structure, is untested.", "definitions": "The barrier for electrons is the second layer's conduction edge less the first's, and that for holes is the first's valence edge less the second's. Of the four methods, the last is the result, and the only one that the check against measurements speaks of. The substrate only sets the lattice in the plane. Strain is positive under tension, against a lattice that in an alloy is interpolated linearly between calculated ones.", "barriers_from_the_first_layer_into_the_second_eV": {"r²SCAN": {"electrons": -0.286, "holes": 0.088}, "HSE06": {"electrons": -0.255, "holes": 0.096}, "dielectric-dependent hybrid": {"electrons": -0.312, "holes": 0.0}, "that hybrid with spin–orbit coupling": {"electrons": -0.312, "holes": -0.001}}, "calculated_alignment": "between straddling and staggered, as one barrier is under 0.1 eV", "layers": [{"material": "β-Al₀.₅In₀.₂₅Ga₁.₂₅O₃", "is_an_ordered_model_of_an_alloy": true, "strains_along_the_cell_vectors_in_the_plane_percent": [-0.81, -0.49], "principal_strains_in_the_plane_percent": [-0.81, -0.49], "strain_along_the_growth_percent": 0.56, "mean_bonds_A": {"In–O": 2.13, "Al–O": 1.953, "Ga–O": 1.993, "Ga–O in tetrahedra": 1.844}, "electronic_permittivity_r2scan": 3.59, "share_of_exact_exchange": 0.278, "orbitals_of_the_edges_r2scan": {"valence": {"O 2p": 0.983, "Ga 3d": 0.01}, "conduction": {"O 2s": 0.295, "O 2p": 0.065, "In 5s": 0.135, "Al 3s": 0.076, "Ga 4s": 0.415, "Ga 4p": 0.009}}, "gap_eV": {"r²SCAN": 3.067, "HSE06": 4.171, "dielectric-dependent hybrid": 5.182, "that hybrid with spin–orbit coupling": 5.183}, "structure_before_relaxing_A": {"symbols": ["O", "O", "O", "O", "O", "O", "O", "O", "O", "O", "O", "O", "In", "Al", "Ga", "Al", "Ga", "Ga", "Ga", "Ga"], "cell": [[14.736743, 0.0, 0.0], [0.0, 3.039, 0.0], [3.447411, 0.0, 4.710045]], "positions": [[3.297545, 0.0, 1.02208], [10.665917, 1.5195, 1.02208], [13.063611, 0.0, 1.03621], [5.695239, 1.5195, 1.03621], [8.222989, 0.0, 1.248162], [15.59136, 1.5195, 1.248162], [9.961166, 0.0, 3.461883], [2.592794, 1.5195, 3.461883], [5.120543, 0.0, 3.673835], [12.488915, 1.5195, 3.673835], [14.88661, 0.0, 3.687966], [7.518238, 1.5195, 3.687966], [5.031177, 0.0, 0.02826], [12.399549, 1.5195, 0.02826], [13.152977, 0.0, 4.681785], [5.784605, 1.5195, 4.681785], [14.73769, 0.0, 1.813368], [7.369318, 1.5195, 1.813368], [3.446465, 0.0, 2.896678], [10.814836, 1.5195, 2.896678]]}, "structure_after_relaxing_A": {"symbols": ["O", "O", "O", "O", "O", "O", "O", "O", "O", "O", "O", "O", "In", "Al", "Ga", "Al", "Ga", "Ga", "Ga", "Ga"], "cell": [[14.736743, 0.0, 0.0], [0.0, 3.039, 0.0], [3.454112, 0.0, 4.717903]], "positions": [[3.11031, 0.0, 1.056234], [10.776393, 1.5195, 0.9615], [13.049876, -0.0, 0.972454], [5.741629, 1.5195, 1.210007], [8.310127, 0.0, 1.256267], [15.54212, 1.5195, 1.235841], [10.129218, -0.0, 3.386073], [2.533009, 1.5195, 3.507521], [5.002428, 0.0, 3.795764], [12.593011, 1.5195, 3.669541], [14.956164, -0.0, 3.687212], [7.335273, 1.5195, 3.676792], [5.019824, -0.0, 0.00072], [12.425003, 1.5195, -0.020959], [13.24002, -0.0, 4.690929], [5.64737, 1.5195, 4.727805], [14.694509, -0.0, 1.818486], [7.435745, 1.5195, 1.824459], [3.382413, 0.0, 2.915677], [10.984115, 1.5195, 2.80671]]}}, {"material": "β-In₀.₂₅Ga₁.₇₅O₃", "is_an_ordered_model_of_an_alloy": true, "strains_along_the_cell_vectors_in_the_plane_percent": [-1.73, -1.52], "principal_strains_in_the_plane_percent": [-1.73, -1.52], "strain_along_the_growth_percent": 1.47, "mean_bonds_A": {"In–O": 2.131, "Ga–O": 1.998, "Ga–O in tetrahedra": 1.841}, "electronic_permittivity_r2scan": 3.8, "share_of_exact_exchange": 0.263, "orbitals_of_the_edges_r2scan": {"valence": {"O 2p": 0.982, "Ga 4p": 0.005, "Ga 3d": 0.007}, "conduction": {"O 2s": 0.312, "O 2p": 0.015, "In 5s": 0.106, "Ga 4s": 0.551, "Ga 4p": 0.015}}, "gap_eV": {"r²SCAN": 2.869, "HSE06": 4.012, "dielectric-dependent hybrid": 4.871, "that hybrid with spin–orbit coupling": 4.871}, "structure_before_relaxing_A": {"symbols": ["O", "O", "O", "O", "O", "O", "O", "O", "O", "O", "O", "O", "In", "Ga", "Ga", "Ga", "Ga", "Ga", "Ga", "Ga"], "cell": [[14.736743, 0.0, 0.0], [0.0, 3.039, 0.0], [3.49554, 0.0, 4.776452]], "positions": [[3.307989, 0.0, 1.03649], [10.67636, 1.5195, 1.03649], [13.0742, 0.0, 1.050819], [5.705828, 1.5195, 1.050819], [8.235743, 0.0, 1.26576], [15.604115, 1.5195, 1.26576], [9.99654, 0.0, 3.510692], [2.628169, 1.5195, 3.510692], [5.158084, 0.0, 3.725632], [12.526455, 1.5195, 3.725632], [14.924294, 0.0, 3.739962], [7.555923, 1.5195, 3.739962], [5.031466, 0.0, 0.028659], [12.399838, 1.5195, 0.028659], [13.200817, 0.0, 4.747793], [5.832445, 1.5195, 4.747793], [14.756219, 0.0, 1.838934], [7.387848, 1.5195, 1.838934], [3.476064, 0.0, 2.937518], [10.844436, 1.5195, 2.937518]]}, "structure_after_relaxing_A": {"symbols": ["O", "O", "O", "O", "O", "O", "O", "O", "O", "O", "O", "O", "In", "Ga", "Ga", "Ga", "Ga", "Ga", "Ga", "Ga"], "cell": [[14.736743, 0.0, 0.0], [0.0, 3.039, 0.0], [3.434852, 0.0, 4.799467]], "positions": [[3.158872, 0.0, 1.077768], [10.693523, 1.5195, 0.992275], [13.031119, 0.0, 1.060572], [5.746108, 1.5195, 1.242337], [8.277822, -0.0, 1.256624], [15.507452, 1.5195, 1.295759], [10.113248, -0.0, 3.423525], [2.555837, 1.5195, 3.535228], [5.003913, 0.0, 3.806864], [12.551411, 1.5195, 3.733213], [14.893311, -0.0, 3.752613], [7.410018, 1.5195, 3.72015], [5.070134, -0.0, 0.001222], [12.417858, 1.5195, -0.011127], [13.17319, 0.0, 4.773015], [5.647355, 1.5195, 4.807818], [14.676385, 0.0, 1.891449], [7.440433, 1.5195, 1.869412], [3.389092, -0.0, 2.931362], [10.958874, 1.5195, 2.834595]]}}], "superlattice": {"thicknesses_A": {"β-Al₀.₅In₀.₂₅Ga₁.₂₅O₃": 14.2, "β-In₀.₂₅Ga₁.₇₅O₃": 14.4}, "atoms_held": [1, 4, 7, 10, 13, 16, 19, 22, 25, 28, 31, 34, 37, 40, 43, 46, 49, 52, 55, 58, 61, 64, 67, 70, 73, 76, 79, 82, 85, 88, 91, 94, 97, 100, 103, 106, 109, 112, 115, 118], "structure_before_relaxing_A": {"symbols": ["O", "O", "O", "O", "O", "O", "O", "O", "O", "O", "O", "O", "O", "O", "O", "O", "O", "O", "O", "O", "O", "O", "O", "O", "O", "O", "O", "O", "O", "O", "O", "O", "O", "O", "O", "O", "In", "In", "In", "Al", "Al", "Al", "Ga", "Ga", "Ga", "Al", "Al", "Al", "Ga", "Ga", "Ga", "Ga", "Ga", "Ga", "Ga", "Ga", "Ga", "Ga", "Ga", "Ga", "O", "O", "O", "O", "O", "O", "O", "O", "O", "O", "O", "O", "O", "O", "O", "O", "O", "O", "O", "O", "O", "O", "O", "O", "O", "O", "O", "O", "O", "O", "O", "O", "O", "O", "O", "O", "In", "In", "In", "Ga", "Ga", "Ga", "Ga", "Ga", "Ga", "Ga", "Ga", "Ga", "Ga", "Ga", "Ga", "Ga", "Ga", "Ga", "Ga", "Ga", "Ga", "Ga", "Ga", "Ga"], "cell": [[14.736743, 0.0, 0.0], [0.0, 3.039, 0.0], [5.930149, 0.0, 28.55211]], "positions": [[3.11031, 0.0, 1.056234], [6.564422, 0.0, 5.774137], [10.018534, 0.0, 10.49204], [10.776393, 1.5195, 0.9615], [14.230505, 1.5195, 5.679403], [2.947874, 1.5195, 10.397306], [13.049876, 0.0, 0.972454], [1.767245, 0.0, 5.690357], [5.221357, 0.0, 10.40826], [5.741629, 1.5195, 1.210007], [9.195741, 1.5195, 5.92791], [12.649853, 1.5195, 10.645813], [8.310127, 0.0, 1.256267], [11.764239, 0.0, 5.97417], [15.218351, 0.0, 10.692073], [0.805377, 1.5195, 1.235841], [4.259489, 1.5195, 5.953744], [7.713601, 1.5195, 10.671647], [10.129218, 0.0, 3.386073], [13.58333, 0.0, 8.103976], [17.037442, 0.0, 12.821879], [2.533009, 1.5195, 3.507521], [5.987121, 1.5195, 8.225424], [9.441233, 1.5195, 12.943327], [5.002428, 0.0, 3.795764], [8.45654, 0.0, 8.513667], [11.910652, 0.0, 13.23157], [12.593011, 1.5195, 3.669541], [16.047123, 1.5195, 8.387444], [4.764492, 1.5195, 13.105347], [14.956164, 0.0, 3.687212], [3.673533, 0.0, 8.405115], [7.127645, 0.0, 13.123018], [7.335273, 1.5195, 3.676792], [10.789385, 1.5195, 8.394695], [14.243497, 1.5195, 13.112598], [5.019824, 0.0, 0.00072], [8.473936, 0.0, 4.718623], [11.928048, 0.0, 9.436526], [18.355152, 1.5195, 28.531151], [1.142372, 1.5195, 4.696944], [4.596484, 1.5195, 9.414847], [13.24002, 0.0, 4.690929], [1.957389, 0.0, 9.408832], [5.411501, 0.0, 14.126735], [5.64737, 1.5195, 4.727805], [9.101482, 1.5195, 9.445708], [12.555594, 1.5195, 14.163611], [14.694509, 0.0, 1.818486], [3.411878, 0.0, 6.536389], [6.86599, 0.0, 11.254292], [7.435745, 1.5195, 1.824459], [10.889857, 1.5195, 6.542362], [14.343969, 1.5195, 11.260265], [3.382413, 0.0, 2.915677], [6.836525, 0.0, 7.63358], [10.290637, 0.0, 12.351483], [10.984115, 1.5195, 2.80671], [14.438227, 1.5195, 7.524613], [3.155596, 1.5195, 12.242516], [13.521208, 0.0, 15.231477], [16.95606, 0.0, 20.030944], [5.654169, 0.0, 24.830411], [6.319116, 1.5195, 15.145984], [9.753968, 1.5195, 19.945451], [13.18882, 1.5195, 24.744918], [8.656712, 0.0, 15.214281], [12.091564, 0.0, 20.013748], [15.526416, 0.0, 24.813215], [16.108444, 1.5195, 15.396046], [4.806553, 1.5195, 20.195513], [8.241405, 1.5195, 24.99498], [3.903415, 0.0, 15.410333], [7.338267, 0.0, 20.2098], [10.773119, 0.0, 25.009267], [11.133045, 1.5195, 15.449468], [14.567897, 1.5195, 20.248935], [18.002749, 1.5195, 25.048402], [5.738841, 0.0, 17.577234], [9.173693, 0.0, 22.376701], [12.608545, 0.0, 27.176168], [12.918173, 1.5195, 17.688937], [16.353025, 1.5195, 22.488404], [19.787877, 1.5195, 27.287871], [15.366249, 0.0, 17.960573], [18.801101, 0.0, 22.76004], [7.49921, 0.0, 27.559507], [8.177004, 1.5195, 17.886922], [11.611856, 1.5195, 22.686389], [15.046708, 1.5195, 27.485856], [10.518904, 0.0, 17.906322], [13.953756, 0.0, 22.705789], [17.388608, 0.0, 27.505256], [17.772354, 1.5195, 17.873859], [6.470463, 1.5195, 22.673326], [9.905315, 1.5195, 27.472793], [15.43247, 0.0, 14.154931], [4.130579, 0.0, 18.954398], [7.565431, 0.0, 23.753865], [8.043451, 1.5195, 14.142582], [11.478303, 1.5195, 18.942049], [14.913155, 1.5195, 23.741516], [8.798783, 0.0, 18.926724], [12.233635, 0.0, 23.726191], [15.668487, 0.0, 28.525658], [16.009691, 1.5195, 18.961527], [19.444543, 1.5195, 23.760994], [2.212503, 1.5195, 0.008351], [10.301978, 0.0, 16.045158], [13.73683, 0.0, 20.844625], [17.171682, 0.0, 25.644092], [17.802769, 1.5195, 16.023121], [6.500878, 1.5195, 20.822588], [9.93573, 1.5195, 25.622055], [13.751428, 0.0, 17.085071], [17.18628, 0.0, 21.884538], [5.884389, 0.0, 26.684005], [6.584467, 1.5195, 16.988304], [10.019319, 1.5195, 21.787771], [13.454171, 1.5195, 26.587238]]}, "structure_after_relaxing_A": {"symbols": ["O", "O", "O", "O", "O", "O", "O", "O", "O", "O", "O", "O", "O", "O", "O", "O", "O", "O", "O", "O", "O", "O", "O", "O", "O", "O", "O", "O", "O", "O", "O", "O", "O", "O", "O", "O", "In", "In", "In", "Al", "Al", "Al", "Ga", "Ga", "Ga", "Al", "Al", "Al", "Ga", "Ga", "Ga", "Ga", "Ga", "Ga", "Ga", "Ga", "Ga", "Ga", "Ga", "Ga", "O", "O", "O", "O", "O", "O", "O", "O", "O", "O", "O", "O", "O", "O", "O", "O", "O", "O", "O", "O", "O", "O", "O", "O", "O", "O", "O", "O", "O", "O", "O", "O", "O", "O", "O", "O", "In", "In", "In", "Ga", "Ga", "Ga", "Ga", "Ga", "Ga", "Ga", "Ga", "Ga", "Ga", "Ga", "Ga", "Ga", "Ga", "Ga", "Ga", "Ga", "Ga", "Ga", "Ga", "Ga"], "cell": [[14.736743, 0.0, 0.0], [0.0, 3.039, 0.0], [5.930149, 0.0, 28.55211]], "positions": [[3.155519, -0.0, 1.058239], [6.564422, 0.0, 5.774137], [10.025187, -0.0, 10.484564], [10.766485, 1.5195, 0.945965], [14.230505, 1.5195, 5.679403], [2.944353, 1.5195, 10.39894], [13.032042, 0.0, 0.955859], [1.767245, 0.0, 5.690357], [5.219793, 0.0, 10.403695], [5.75563, 1.5195, 1.195481], [9.195741, 1.5195, 5.92791], [12.64494, 1.5195, 10.660552], [8.313823, 0.0, 1.247104], [11.764239, 0.0, 5.97417], [15.208275, 0.0, 10.690125], [0.757109, 1.5195, 1.255696], [4.259489, 1.5195, 5.953744], [7.716741, 1.5195, 10.676173], [10.130664, -0.0, 3.381962], [13.58333, 0.0, 8.103976], [17.018735, 0.0, 12.819658], [2.531865, 1.5195, 3.502734], [5.987121, 1.5195, 8.225424], [9.494983, 1.5195, 12.925682], [5.006587, -0.0, 3.798988], [8.45654, 0.0, 8.513667], [11.931799, -0.0, 13.253114], [12.59297, 1.5195, 3.659431], [16.047123, 1.5195, 8.387444], [4.740019, 1.5195, 13.118316], [14.951305, 0.0, 3.695766], [3.673533, 0.0, 8.405115], [7.083011, -0.0, 13.119529], [7.339269, 1.5195, 3.673467], [10.789385, 1.5195, 8.394695], [14.256487, 1.5195, 13.133483], [5.055424, -0.0, -0.028302], [8.473936, 0.0, 4.718623], [11.934087, 0.0, 9.436147], [18.34609, 1.5195, 28.514887], [1.142372, 1.5195, 4.696944], [4.59441, 1.5195, 9.41502], [13.236194, -0.0, 4.692703], [1.957389, 0.0, 9.408832], [5.375555, -0.0, 14.148982], [5.650254, 1.5195, 4.729657], [9.101482, 1.5195, 9.445708], [12.566334, 1.5195, 14.18567], [14.656198, -0.0, 1.835885], [3.411878, 0.0, 6.536389], [6.861309, -0.0, 11.251066], [7.442699, 1.5195, 1.819483], [10.889857, 1.5195, 6.542362], [14.343816, 1.5195, 11.278708], [3.389369, -0.0, 2.919382], [6.836525, 0.0, 7.63358], [10.334769, -0.0, 12.335475], [10.980751, 1.5195, 2.792533], [14.438227, 1.5195, 7.524613], [3.141574, 1.5195, 12.247212], [13.476752, -0.0, 15.229823], [16.95606, 0.0, 20.030944], [5.646414, 0.0, 24.839633], [6.327831, 1.5195, 15.16209], [9.753968, 1.5195, 19.945451], [13.191526, 1.5195, 24.743362], [8.676373, -0.0, 15.228342], [12.091564, 0.0, 20.013748], [15.526734, -0.0, 24.817971], [16.095639, 1.5195, 15.409973], [4.806553, 1.5195, 20.195513], [8.245772, 1.5195, 24.980426], [3.899831, -0.0, 15.420345], [7.338267, 0.0, 20.2098], [10.782047, -0.0, 25.009795], [11.181266, 1.5195, 15.427683], [14.567897, 1.5195, 20.248935], [17.998645, 1.5195, 25.04292], [5.738627, -0.0, 17.582627], [9.173693, 0.0, 22.376701], [12.626391, 0.0, 27.177716], [12.919747, 1.5195, 17.694291], [16.353025, 1.5195, 22.488404], [19.733088, 1.5195, 27.307347], [15.362294, 0.0, 17.95747], [18.801101, 0.0, 22.76004], [7.475893, -0.0, 27.538965], [8.177532, 1.5195, 17.897001], [11.611856, 1.5195, 22.686389], [15.068569, 1.5195, 27.474971], [10.524666, -0.0, 17.896375], [13.953756, 0.0, 22.705789], [17.430705, 0.0, 27.507932], [17.769081, 1.5195, 17.877078], [6.470463, 1.5195, 22.673326], [9.893045, 1.5195, 27.45158], [15.39681, 0.0, 14.183434], [4.130579, 0.0, 18.954398], [7.558724, 0.0, 23.753921], [8.05068, 1.5195, 14.158571], [11.478303, 1.5195, 18.942049], [14.915316, 1.5195, 23.741053], [8.80306, 0.0, 18.925096], [12.233635, 0.0, 23.726191], [15.703178, 0.0, 28.50398], [16.006663, 1.5195, 18.959965], [19.444543, 1.5195, 23.760994], [2.202182, 1.5195, -0.014022], [10.340213, -0.0, 16.026694], [13.73683, 0.0, 20.844625], [17.17557, 0.0, 25.646778], [17.796209, 1.5195, 16.028086], [6.500878, 1.5195, 20.822588], [9.935557, 1.5195, 25.603123], [13.744386, -0.0, 17.08178], [17.18628, 0.0, 21.884538], [5.838928, -0.0, 26.701533], [6.588195, 1.5195, 17.002698], [10.019319, 1.5195, 21.787771], [13.46735, 1.5195, 26.582135]]}}, "run_times": ["r²SCAN relaxation of a strained layer in the DFT code (20 atoms): 26 s on 16 vCPUs (AMD EPYC).", "r²SCAN bands and permittivity of a strained layer in the DFT code (20 atoms): 62 s on 16 vCPUs (AMD EPYC).", "r²SCAN, HSE06, dielectric-dependent hybrid and spin–orbit levels of a strained layer in the DFT code (20 atoms): 37 s on 16 vCPUs (AMD EPYC).", "r²SCAN relaxation of a strained layer in the DFT code (20 atoms): 43 s on 16 vCPUs (AMD EPYC).", "r²SCAN bands and permittivity of a strained layer in the DFT code (20 atoms): 186 s on 16 vCPUs (AMD EPYC).", "r²SCAN, HSE06, dielectric-dependent hybrid and spin–orbit levels of a strained layer in the DFT code (20 atoms): 80 s on 16 vCPUs (AMD EPYC).", "r²SCAN relaxation of the superlattice (120 atoms): 102 s on 16 vCPUs (AMD EPYC)."]}